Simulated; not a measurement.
{"formula": "Ca2MgO3", "space_group": "P-3m1", "property": "point defect", "of": {"defect": "interstitial Ca"}, "method": {"name": "HSE06 supercell at one k-point, with the atoms held where r²SCAN left them after a search in PBEsol, and corrected for its size", "program": "VASP 6.6.1, with our DFT code for the band gap and the permittivities, and pydefect 0.10.1 for the correction", "known_error": "This sort of defect wasn't checked systematically, but donors' levels deeper than 0.1 eV were 0.3 eV from measured ones on average, and anion vacancies' 0.5 eV."}, "notes": ["Charges from +2 to −2 were calculated, in a supercell of 54 atoms whose images lie 9.8 Å apart. There, at one mean-value k-point, away from Γ, VASP relaxed eleven defect structures with PBEsol, and then, with r²SCAN, the best at each charge that the defect held. A relaxation stops, often at its first step in the second functional, once it is predicted to gain under 4 meV more in the first or 8 meV in the second, and that gain is counted. One that runs out of steps may have up to 50 meV left. The size correction (after Kumagai and Oba) uses a static permittivity of 13.2 to 13.9 by axis.", "Only its likeliest places were calculated, so a lower one may have been missed. Only the nearest neighbours are listed, so longer bonds may be left out.", "The remaining notes are on the crystal's structure and ground state.", "The gap in r²SCAN is typically 20 to 30% too narrow, by our tests."], "caution": "Some of these results are doubtful; see the notes after them.", "values": {"host_band_gap_eV": 5.73, "stable_charges": null, "transition_levels": [{"charges": "+2/+1", "above_valence_band_eV": null, "below_conduction_band_eV": null}, {"charges": "+1/0", "above_valence_band_eV": null, "below_conduction_band_eV": null}]}, "structure": {"cell": {"a": 3.257, "c": 7.999}, "sites": [["Ca", "2d", "1/3", "2/3", 0.323], ["Mg", "1a", 0, 0, 0], ["O", "1b", 0, 0, 0.5], ["O", "2d", "1/3", "2/3", 0.8536]], "relaxed_in": "r²SCAN", "starting_structure": "a calculated one from the Open Quantum Materials Database"}, "ground_state": {"method": "r²SCAN", "program": "our DFT code", "energy_above_hull_meV_per_atom": 80, "magnetic_order": "none"}, "notes_on_the_results": {"notes": ["VASP then ran HSE06 on five of the defect's structures and on the perfect cell, with the atoms held. Those are the states that were stable in r²SCAN or might become so, and the hybrid hasn't tested any other charge. The valence-band top is the perfect cell's highest level, moved by r²SCAN's step from its k-point to the true top, and the gap of 5.7 eV is HSE06's by our DFT code.", "As the Fermi level rises through the gap, the defect's charge seems to go from +2 to +1, then 0. (+2/+1) isn't settled: at a charge of +1, the search for a trapped electron found only one that has at most a quarter of its orbital on any one atom, and whose depth this method can't give. Such a carrier can still be a small polaron that one atom shares with its neighbours. By r²SCAN or r²SCAN+rVV10, with the self-interaction taken out, most that we examined had over two thirds of their orbital on seven atoms. (+1/0) isn't settled: at a charge of +1, the search for a trapped electron found only one that has at most a quarter of its orbital on any one atom, and whose depth this method can't give. It isn't known whether the defect can turn negative.", "Counting from the valence-band top, the study from r²SCAN's energies, in the same gap, has (+2/+1) not settled; (+1/0) not settled. Not all of that study's levels are settled.", "At a charge of +2, it has 4 O at 2.01 to 2.11 Å.", "In HSE06 some of the charge is in a band at a charge of +1, so that state is left out.", "These further numbers aren't settled. A state at a charge of +1 isn't counted, since some of the charge is in a band. If it is counted, then by HSE06's own states, at +2, +1, 0, −1 and −2, (+2/+1) lies 0.49 eV below the conduction-band bottom, and (+1/0) lies 0.81 eV inside the conduction band. The energy of an electron in a wide orbital depends on the cell. At its one k-point, the perfect crystal's lowest empty level lies 0.27 eV above the conduction-band bottom, and the electron gains up to 0.20 eV by exchange with itself.", "HSE06 often makes so wide a gap too narrow, by a few tenths of an eV or, in the widest, by over 2 eV, so levels may lie further from one edge or both than is given, and one just inside the true gap may be missed."]}, "run_times": {"this_property": ["Our DFT code, r²SCAN single point (6 atoms, 144 k-points): 2 s on 4 vCPUs (Intel Xeon 6975P-C).", "Our DFT code, HSE06 single point with band energies (6 atoms, 72 k-points, bands at 1 k-point): 7 s on 16 vCPUs (AMD EPYC).", "Our DFT code, r²SCAN single point with band energies (6 atoms, 243 k-points, bands at 4 k-points): 4 s on 4 vCPUs (Intel Xeon 6975P-C).", "Our DFT code, r²SCAN DFPT Γ-point phonons, permittivity and Born charges with their ground state (6 atoms, 144 k-points, further k-points of its own for the field's response): 19 s on 4 vCPUs (AMD EPYC).", "pydefect, finite-size charge corrections, 20 runs: 2 to 3 s each on 4 vCPUs, summing to 44 s.", "Its runs, timed or not, include those on the perfect crystal, and the semilocal search for the defect's structures."]}}